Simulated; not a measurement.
{"formula": "VFe5Si2", "space_group": "R-3m", "property": "electric field gradients and quadrupole couplings", "method": {"name": "r²SCAN", "program": "dft", "known_error": "In our tests on 74 crystals, none a known magnet or with a U, 83 quadrupole couplings lay typically 10% from the measured ones, but small ones can be far off, and in four salts with nearly degenerate d orbitals Fe's Mössbauer splittings were mostly 1.6 to 3 times too large."}, "notes": ["The gradients are for atoms at rest. Vzz is the tensor's principal value of largest size. A coupling is the size of eQVzz/h, for the isotope's tabulated quadrupole moment Q (Stone, IAEA, INDC(NDS)-0833, 2021). A site's number counts its element's sites in the structure's order.", "The gradients are those of the magnetic state, whose order, uneven filling of the orbitals or slight distortion can give a site a gradient or an asymmetry that the structure's symmetry forbids. Where it makes a site's atoms differ, the largest is given. An NQR line leaves out the hyperfine field of that order, which would split it.", "The remaining notes are on the crystal's structure and ground state.", "r²SCAN puts the magnetic metals Cr, Fe and Co too low in energy beside many of their compounds, so one that has been made can seem unstable, most of all where that element is among its competing phases.", "r²SCAN can give a metal moments that are too large, or that the real one lacks, and can choose the wrong order."], "caution": "Some of these results are doubtful; see the notes after them.", "values": {"sites": {"V": {"Vzz_1e21_V_per_m2": -0.01}, "Fe1": {"Vzz_1e21_V_per_m2": 0.94, "asymmetry": 0.0}, "Fe2": {"Vzz_1e21_V_per_m2": 1.63, "asymmetry": 0.0}, "Fe3": {"Vzz_1e21_V_per_m2": -1.34, "asymmetry": 0.0}, "Si": {"Vzz_1e21_V_per_m2": 0.02}}}, "structure": {"cell": {"a": 3.947, "c": 19.286}, "sites": [["V", "3a", 0, 0, 0], ["Fe", "3b", 0, 0, 0.5], ["Fe", "6c", 0, 0, 0.1232], ["Fe", "6c", 0, 0, 0.3734], ["Si", "6c", 0, 0, 0.249]], "relaxed_in": "r²SCAN", "starting_structure": "a guess, made by putting other elements into another crystal's structure, and relaxing or resizing it with learned potentials"}, "ground_state": {"method": "r²SCAN", "program": "dft", "energy_above_hull_meV_per_atom": 29, "magnetic_order": "antiferromagnetic"}, "notes_on_the_results": {"notes": ["By Löwdin's projections, V's d orbitals hold 3.97 electrons, and dxy + dx²−y² − (dxz + dyz)/2 − dz² is −0.01, with z along the axis of Vzz. These counts move charge from anions to cations, so they compare only between sites with like neighbours, and to about 0.03 electron. A positive imbalance makes Vzz more positive, but uneven p orbitals, which aren't counted, often outweigh it.", "At Fe1, Fe2, Fe3 and Si, a coarser mesh of k-points may change the gradient by up to a quarter, or by 0.04 × 10²¹ V/m² where it is small.", "At V the asymmetry comes out as 0.00, with Vzz along c (towards a neighbouring Fe), and 51V's coupling and highest NQR line as 0.015 and 0.003 MHz. Only Vzz is given as a value, and it shows only that the gradient is near zero, since in a metal so small a one may be mostly the k-mesh's noise.", "At Si the asymmetry comes out as 0.00. Only Vzz is given as a value, and it shows only that the gradient is near zero, since in a metal so small a one may be mostly the k-mesh's noise."]}, "run_times": {"this_property": ["r²SCAN single point with electric field gradients, 2 runs (16 atoms, spin-polarised): 33 s (675 k-points) and 46 s (1,024 k-points) on 16 vCPUs (AMD EPYC).", "r²SCAN single point (16 atoms, 675 k-points, spin-polarised): 37 s on 16 vCPUs (AMD EPYC).", "Together these used 31 vCPU-minutes."]}}